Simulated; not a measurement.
{"formula": "Ba7Ca2", "space_group": "P-62m", "property": "orbital make-up of the electronic states", "method": {"name": "r²SCAN, with Löwdin's projections of the states", "program": "our DFT code", "known_error": "In our tests on 61 crystals, our DFT code and VASP agreed within 0.05 eV on a centre and 1 point on a share nine times in ten, but another choice of orbitals often changes a share by 10 to 60% of itself, and typically moves a centre by 0.1 eV, or by 0.3 for an early metal's d and 0.7 for a metal's p."}, "notes": ["Our DFT code projects the states on free atoms' orbitals, made orthogonal by Löwdin's method, and our own script averages over energy, so counts and shares are approximate.", "A shell's centre is the mean energy of the middle 80% of its filled states, over all its element's atoms, and its marks are the means around their 10% and 90% points. Its count includes its share of the bonds, so a formally empty shell has one too.", "Energies are from the Fermi level, and states are counted down to −17 eV. A shell may have gaps between its marks, so its centre is a mean and needn't be a level. Weight in a distant band can pull a mark far out, and the centre too.", "Densities of states are of both spins, and are converged to about 5%, except beside narrow peaks and in dips. Those at the Fermi level are averaged over about 0.1 eV, so beside a steep edge they take in its tail.", "The rest of the states lies in shells that aren't named, such as most elements' outer s, or in no orbital, as between the atoms. Most metals' empty p shells aren't projected on, so their neighbours' counts and shares take in part of that weight.", "The empty d shells of Ba and Ca are projected on for the shares, and not for the counts.", "The d shells of Ba and Ca are wide enough to take in part of the neighbours' states, so their weight at the Fermi level can be too high.", "These states are calculated without spin–orbit coupling, which would split Ba 5p."], "caution": "The crystal's structure or ground state is in some doubt; see the notes after the results.", "values": {"filled_shells": {"Ba 5p": {"electrons_per_atom": 6.0, "centre_eV": -14.69, "lower_mark_eV": -14.9, "upper_mark_eV": -14.5}}, "states_at_the_fermi_level_per_eV_per_atom": 0.91, "mean_states_per_eV_per_atom_in_ranges_from_the_fermi_level": {"−1.5 to 0 eV": 1.01, "−0.3 to 0 eV": 1.14, "0 to 0.3 eV": 1.02, "0 to 1.5 eV": 1.86}, "shares_at_the_fermi_level_percent": {"Ba 5d": 68, "Ca 3d": 12, "the rest": 20}, "states_at_the_fermi_level_per_eV_per_atom_of_its_element": {"Ba 5d": 0.79, "Ca 3d": 0.49}}, "structure": {"cell": {"a": 12.166, "c": 4.316}, "sites": [["Ba", "1a", 0, 0, 0], ["Ba", "3f", 0.3572, 0, 0], ["Ba", "3g", 0.682, 0, 0.5], ["Ca", "2d", "1/3", "2/3", 0.5]], "relaxed_in": "r²SCAN", "starting_structure": "a calculated one from the Alexandria database"}, "ground_state": {"method": "r²SCAN", "program": "our DFT code", "energy_above_hull_meV_per_atom": 31, "magnetic_order": "antiferromagnetic"}, "notes_on_the_results": {"notes": ["Within 1.5 eV of the Fermi level the density of states, per eV and atom and averaged over about 0.1 eV, is highest (2.34) at +1.40 eV. Within 1.5 eV of the Fermi level it is lowest (0.58) at the lower end of that range.", "The remaining notes are on the crystal's structure and ground state.", "Another structure of this formula, one from Alexandria in space group P-31m, lies 16 meV per atom below the crystal.", "DFT often gives a metal weak moments that the real one lacks, so this one's may not be real.", "In its magnetic order, a distortion strains the crystal by up to 1.1% and shifts atoms by up to 0.06 Å, which is averaged out in the structure that is given."]}, "run_times": {"this_property": ["Our DFT code, r²SCAN single point with density of states, 4 runs (18 atoms, 72 k-points, 360-point k-mesh for the density of states, spin-polarised): 17 to 27 min each on 16 vCPUs (AMD EPYC), summing to 88 min.", "Our DFT code, r²SCAN single point with density of states, 2 runs (18 atoms, 195 k-points, 360-point k-mesh for the density of states, spin-polarised): 9.3 to 13 min each on 32 vCPUs.", "Our DFT code, r²SCAN single point with density of states, with its SCF unconverged, 2 runs (18 atoms, 195 k-points, 360-point k-mesh for the density of states, spin-polarised): 12 to 14 min each on 16 vCPUs (AMD EPYC).", "Together these used 42 vCPU-hours.", "Of these, the runs added for the analysis of the shells (methods run: r²SCAN) used 20 vCPU-hours.", "Of these, the runs added for the analysis of the Fermi level (methods run: r²SCAN) used 22 vCPU-hours.", "A calculation may also rest on runs that weren't added for it."]}}